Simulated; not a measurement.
{"fragment": "cyclo[CCHCHCHCH]", "formula": "C5H4", "face": "HfSi(210)", "about": "Part of a network of reactions for the thermal atomic layer deposition of HfSi on itself. The slab was cut from the crystal at rev-vdW-DF2's lattice (a = 6.878, b = 3.778, c = 5.234 Å), and is 6.0 Å thick, with its lowest 42% of atoms held and Si outermost. In rev-vdW-DF2 it had the lowest surface energy of 39 endings of 9 low-index faces that aren't polar, each in its smallest cell, at chemical potentials midway between those of the film's equilibria with its two neighbouring solids. In rev-vdW-DF2's tests of this slab with Cl, CO and an adatom, a finer k-mesh than the energies' moved an energy of adsorption by up to 0.004 eV (0.2%), a wider cell (where the site was the same) by 0.009 eV (0.5%), and more held layers by 0.07 eV (4.1%), where the percentages are of those energies' mean size.", "method": "Plane-wave PAW DFT. rev-vdW-DF2 made the structures and vibrations, from starts that learned potentials proposed, and r²SCAN+rVV10, optB88-vdW and RPBE are single points on those structures. optB88-vdW is close kin to rev-vdW-DF2, so their agreement shows little, and RPBE has no dispersion, so it binds large fragments too weakly. A star marks what is adsorbed. Each fragment is alone in its cell on a clean face, where a film that grows is crowded and rough. Energies are electronic, with no zero-point energy unless they say so. The slab is Hf24Si24, with its lowest 20 atoms held, in a cell of 1.07 nm² by 22.5 Å, with a dipole correction. Its k-mesh is 2×2 shifted for structures and 3×3 for energies, which are extrapolated from a Gaussian smearing of 0.2 eV. Each energy had a search for lower electronic states. rev-vdW-DF2's also tested for a magnet, and the other methods have spin only where it found one. Free molecules and solids were relaxed in rev-vdW-DF2 too, in cells and meshes of their own, and each method has one cutoff for them and the slab. Atoms count as bonded within 1.22 times the sum of their covalent radii plus 0.1 Å, and hollows of different stacking aren't told apart. Wavenumbers are with the slab held still, so by the reduced mass the stretch of a bond to one of its atoms is too low, by up to about half where that atom is much the lighter.", "search": "The learned potential PET-MAD relaxed 112 starts, which were made by docking it at random sites. It then tried 96 changes to the lowest. Another learned potential relaxed 144 more starts. DFT relaxed 4 of the proposed structures.", "known_errors": ["Against 9 binding energies of H, O and small molecules on Ru, Rh and Ir, derived from measurements, the mean absolute error was 0.33 eV (29% of the mean size) in rev-vdW-DF2, 0.49 (43%) in r²SCAN+rVV10, 0.33 (29%) in optB88-vdW and 0.29 (25%) in RPBE. In rev-vdW-DF2, all of them were too strong. RPBE's error is mostly that of NH₃ and two alkanes, which it binds too weakly or not at all. In rev-vdW-DF2, 7 differences between them of over 0.2 eV (0.61 on average) were 25% off, and 100% had the right sign. So rev-vdW-DF2 missed our pass mark (0.2 eV and 25%, with differences under 50% off and 85% right in sign). Trends between faces are barely tested. No measured case had a halogen, a precursor or a large ligand, or was on Mo or a compound.", "A random 75 early fragments were searched again, about three times as hard and from another seed. In rev-vdW-DF2 that found a state over 0.1 eV lower (3% of a mean formation energy) in 6 of them, by at most 0.8 eV. The larger ones among them had had about 50 to 65 starts on PET-MAD, where later ones have 112."], "first_starts_that_became_something_else_on_PET-MAD": {"CHCHCHCCH*": 1}, "formation_energy_eV": {"reaction": "5 CH4(g) → cyclo[CCHCHCHCH]* + 8 H2(g)", "rev-vdW-DF2": 4.66, "r²SCAN+rVV10": 5.39, "optB88-vdW": 4.68, "RPBE": 6.3, "range": "1.64 eV, 31% of their mean size (0.73 eV without RPBE)", "signs": "agree"}, "in_rev-vdW-DF2": {"bonded": "C to 1 Hf and 1 Si; C to 1 Hf (×3); C to 2 Hf", "bonds_to_the_slab_Å": {"C1–Si(s)": [1.88], "C1–Hf(s)": [2.38], "C2–Hf(s)": [2.47], "C4–Hf(s)": [2.58], "C6–Hf(s)": [2.56], "C8–Hf(s)": [2.44, 2.87]}, "own_bonds_Å": {"C1–C2": 1.43, "C2–H3": 1.09, "C2–C4": 1.42, "C4–H5": 1.09, "C4–C6": 1.42, "C6–H7": 1.09, "C1–C8": 1.44, "C6–C8": 1.43, "C8–H9": 1.1}, "bader_charge_e": -1.3, "bader_charges_e": {"C1": -0.8, "C2": -0.15, "H3": 0.05, "C4": -0.12, "H5": 0.06, "C6": -0.14, "H7": 0.06, "C8": -0.25, "H9": -0.0}, "work_function_eV": {"clean": 4.4, "with_it": 4.12}, "d_band_centre_of_the_bonded_atoms_when_clean_eV": 1.42, "largest_move_of_a_slab_atom_Å": 0.3, "wavenumbers_cm-1": "101 192 198 270 311 368 583 637 783 792 819 824 865 878 994 1020 1047 1114 1157 1289 1320 1377 1401 2902 3125 3134 3143", "poses_and_their_eV_above_it_on_the_structures_mesh": [["C to 1 Hf and 1 Si; C to 1 Hf (×3); C to 2 Hf", 0.0], ["C to 1 Hf and 1 Si; C to 2 Hf; H to 1 Hf; C to 1 Hf (×3)", 0.0], ["C to 2 Hf and 1 Si; C to 1 Hf (×2)", 0.55], ["C to 2 Hf and 1 Si; C to 1 Hf (×2)", 0.67]], "structure_Å": "C1 0.00 0.00 1.48; C2 0.95 0.94 1.99; H3 0.80 2.01 2.07; C4 2.12 0.23 2.37; H5 3.01 0.67 2.82; C6 1.94 -1.14 2.10; H7 2.65 -1.94 2.31; C8 0.62 -1.30 1.56; H9 0.09 -2.27 1.48; Hf(s) 1.72 0.03 -0.17; Si(s) -1.28 0.17 0.11; Hf(s) -0.39 -2.45 -0.87"}, "run_times": ["a search for a fragment's poses with the learned potential PET-MAD (57 atoms): 409 s on 16 vCPUs (AMD EPYC).", "relaxations with a learned potential, and not DFT (57 atoms): 21 s on one shared H100.", "rev-vdW-DF2 relaxation of a slab, 5 runs (48 to 57 atoms): 69 to 177 s each on 16 vCPUs (AMD EPYC, Intel Xeon).", "rev-vdW-DF2 single point on a slab, with a search for lower electronic states, 3 runs (48 to 57 atoms): 25 to 580 s each on 16 vCPUs (Intel Xeon).", "r²SCAN+rVV10 single point on a slab, with a search for lower electronic states, 2 runs (48 to 57 atoms): 90 to 228 s each on 16 vCPUs (AMD EPYC, Intel Xeon).", "optB88-vdW single point on a slab, with a search for lower electronic states, 2 runs (48 to 57 atoms): 29 to 50 s each on 16 vCPUs (AMD EPYC).", "RPBE single point on a slab, with a search for lower electronic states, 2 runs (48 to 57 atoms): 24 to 30 s each on 16 vCPUs (AMD EPYC).", "rev-vdW-DF2 force constants of an adsorbate by finite differences in the DFT code, 2 runs (57 atoms): 571 to 742 s each on 16 vCPUs (Intel Xeon)."]}